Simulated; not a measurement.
{"material": "amorphous Ge₂₅In₁₆Sb₁₁Se₄₈", "nominal_atomic_percent": {"Ge": 25.0, "In": 16.0, "Sb": 11.0, "Se": 48.0}, "how_its_cells_were_made": "A learned potential (a NEP) cooled 6 melts of about 100 atoms (starting temperature 1200 K) at 0.7 K/ps, under 0.3 GPa, and another, PET-MAD, annealed them. VASP, in r²SCAN+rVV10 without spin, then relaxed each glass's atoms and volume at 0 K. The melts were cooled under a load, which was chosen to bring six trial glasses near their measured densities. So fast a quench leaves more disorder than a real glass has, and the composition may really crystallise or unmix.", "cell": "Number 5 of 6. One cell's values scatter about the glass's.", "atoms_in_the_cell": {"Ge": 24, "In": 15, "Sb": 11, "Se": 46}, "structure": {"method": "A learned potential's quench, last relaxed in r²SCAN+rVV10 by our DFT code.", "cubic_cell_side_angstrom": 13.809, "positions_angstrom": {"Ge": [[8.56, 2.75, 4.03], [12.73, 9.2, 1.99], [4.54, 9.15, 9.86], [6.93, 5.73, 1.98], [11.66, 5.8, 11.38], [13.65, 5.21, 9.94], [3.51, 11.89, 7.63], [6.92, 10.05, 9.86], [9.87, 5.4, 7.87], [0.9, 4.47, 13.21], [1.26, 1.92, 2.11], [3.4, 10.89, 0.6], [2.44, 11.28, 9.95], [0.98, 9.84, 0.52], [13.34, 0.18, 10.48], [11.33, 11.35, 2.23], [7.98, 13.0, 7.89], [3.44, 2.33, 0.93], [1.94, 5.21, 7.53], [11.16, 9.39, 5.65], [13.63, 11.63, 12.88], [8.98, 5.68, 12.82], [9.63, 7.34, 9.46], [13.27, 6.47, 13.16]], "In": [[7.84, 12.81, 2.01], [1.07, 5.65, 3.17], [4.28, 0.39, 13.17], [7.18, 7.4, 6.56], [10.43, 1.54, 7.31], [11.95, 0.79, 0.52], [0.85, 11.34, 5.21], [4.95, 5.38, 10.47], [3.72, 8.56, 5.95], [10.3, 9.16, 12.78], [4.32, 11.97, 4.21], [6.6, 8.87, 13.36], [2.89, 2.32, 9.71], [8.41, 2.51, 0.53], [12.93, 1.6, 4.66]], "Sb": [[5.12, 4.67, 3.78], [8.19, 11.55, 5.57], [7.64, 2.63, 9.87], [8.67, 0.17, 11.26], [3.58, 6.36, 2.03], [3.51, 4.67, 13.55], [11.81, 8.38, 10.48], [13.62, 13.49, 2.69], [11.69, 6.07, 5.99], [12.22, 12.06, 6.72], [12.4, 6.55, 1.87]], "Se": [[6.66, 13.34, 4.33], [1.31, 3.13, 4.24], [7.74, 4.9, 6.98], [5.38, 10.73, 6.53], [10.33, 13.17, 5.26], [1.77, 6.65, 5.69], [5.82, 7.78, 4.44], [3.59, 3.55, 7.53], [11.23, 11.79, 13.54], [6.44, 12.47, 9.61], [13.32, 3.26, 1.01], [4.06, 11.76, 12.24], [4.9, 7.37, 8.17], [9.6, 0.99, 2.37], [13.04, 0.75, 7.18], [8.08, 10.54, 11.93], [3.3, 12.89, 1.88], [6.8, 4.42, 13.47], [8.99, 10.55, 2.42], [8.52, 9.21, 8.13], [5.05, 1.88, 11.03], [0.45, 0.16, 12.9], [1.76, 0.0, 9.42], [13.55, 4.23, 7.72], [13.26, 8.95, 4.33], [13.35, 11.4, 10.53], [12.43, 8.16, 7.42], [10.81, 3.13, 5.16], [8.73, 7.68, 0.59], [9.7, 7.53, 4.9], [10.36, 3.43, 9.23], [10.36, 2.01, 12.51], [1.87, 6.5, 9.55], [2.68, 9.94, 3.84], [5.43, 10.06, 1.54], [5.04, 2.23, 2.67], [6.93, 0.26, 13.73], [7.5, 1.53, 7.45], [4.54, 8.0, 12.04], [0.67, 3.18, 11.12], [9.11, 4.52, 2.4], [1.06, 8.2, 12.6], [1.78, 10.05, 7.47], [7.81, 6.67, 10.85], [10.1, 13.2, 9.07], [2.75, 13.39, 5.81]]}}, "density": {"method": "The volume that VASP's r²SCAN+rVV10 gave after the learned potential's quench.", "known_error": "It was about 4% under the measured density in 32 chalcogenide glasses and films.", "g_per_cm3": 5.32}, "thermal_conductivity": {"method": "Calculated by the harmonic theory of Allen and Feldman, in r²SCAN+rVV10 without spin, by our plane-wave PAW DFT code. That relaxed the cell's atoms again at its volume, to 0.003 eV/Å, and found its force constants by perturbation theory, at 300 eV and Γ. They were interpolated to 4×4×4 wavevectors, with the long-ranged forces of the Born charges. A mode's diffusivity sums its couplings to the others by the heat flux, and we gave that sum's delta function a Gaussian's standard deviation of 0.41 meV, which is four spacings of the lower half of the modes. The modes have Bose–Einstein statistics, and the structure is frozen at every temperature. Anharmonicity, the long free paths of sound waves, any electrons' heat and a film's interfaces are left out.", "known_error": "It usually reads low, and it failed its check on changes. For about 35 chalcogenide glasses and films at room temperature, it gave a median of about 0.75 of the measured value, and 0.6 to 1.15 for eight in ten. Most bulk selenides read about 0.7, as did Ge₂Sb₂Te₅, the best-measured film, while one laboratory's films and two Te-rich glasses mostly read high. It followed the changes among bulk Ge–Ga–Se glasses, but among like tellurides it did worse than assuming none. Other temperatures are unchecked, and many such glasses soften or crystallise below 600 K.", "at_300_k_w_per_m_k": 0.194, "along_x_y_and_z_at_300_k_w_per_m_k": [0.193, 0.191, 0.197], "by_temperature_w_per_m_k": {"100 K": 0.172, "150 K": 0.185, "200 K": 0.19, "250 K": 0.192, "300 K": 0.194, "400 K": 0.195, "500 K": 0.196, "600 K": 0.196}}, "dielectric_response": {"method": "Perturbation theory in r²SCAN+rVV10 by our DFT code, on one shifted k-point, with the ions' part from the harmonic modes at Γ. One soft mode can dominate that part in a cell.", "known_error": "These weren't checked against measurements, and defect levels in a quenched cell's gap can inflate them. In 99 chalcogenide cells the electronic constant was a median 6% above that of a method in VASP, and the static one 9%. In this cell, the program warned that the k-points may be too few for this response.", "electronic_dielectric_constant": 12.9, "static_dielectric_constant": 30.6, "mean_born_charges_e": {"Ge": 1.8, "In": 3.22, "Sb": 1.47, "Se": -2.34}}, "run_times": ["r²SCAN+rVV10 relaxation, perturbation theory with a field and Allen–Feldman sums in our DFT code (96 atoms): 923 s on 16 vCPUs (AMD EPYC)."]}